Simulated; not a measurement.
{"formula": "CaZrSi2O7", "space_group": "C2", "property": "phonon spectrum", "method": {"name": "harmonic phonons by finite displacements in r²SCAN", "program": "The DFT code for the forces and phonopy 4.13 for the dynamical matrices, with our own scripts for the force constants, their interpolation and the sums", "known_error": "In our tests of r²SCAN on insulators without moments, the highest optical frequency at Γ, without any longitudinal shift, was typically 1.3% from the measured one (91 crystals) and the entropy at 298 K 1.2% (62), with nine in ten within about 6 and 4%, but one soft polar mode was 30% too low. Those tests had phonopy's usual interpolation, and not this one, which hasn't been tested against measurement. It's least sure for the softest sound waves, which it can make too stiff or too soft, and so for the displacements, above all in layers, chains or molecules."}, "notes": ["The force constants are from frozen waves at 6 distinct wavevectors, on a superlattice that is at least 9 Å across.", "The LO–TO splitting is from Born charges and ε∞ found by perturbation theory with r²SCAN.", "The optical frequencies at Γ are without the shift of the longitudinal modes.", "On a superlattice under 10 Å across the displacements may be off by 5% or more, since it has few of the long waves on which they rest.", "The sums over the modes are given whether or not the crystal survives to each temperature, and leave out anharmonicity and thermal expansion.", "An instability between the calculated wavevectors could be missed, as could a weak one to a uniform strain.", "The Debye temperature is that of a Debye spectrum with the same mean frequency, and can lie far from the usual one, which rests on the sound waves.", "Wavevectors q are in the reciprocal axes of the conventional cell. After ≡ comes the shortest equivalent one.", "The remaining notes are on the crystal's structure and ground state.", "The gap in r²SCAN is typically 20 to 30% too narrow, by our tests."], "values": {"has_imaginary_modes": false, "highest_frequency_cm-1": 1103, "optical_frequencies_at_gamma_cm-1": [83, 152, 152, 185, 202, 209, 235, 260, 287, 302, 342, 364, 365, 373, 404, 430, 454, 488, 501, 530, 544, 574, 673, 860, 886, 910, 920, 938, 972, 1038], "highest_longitudinal_frequency_at_gamma_cm-1": 1103, "frequencies_at_zone_boundary_cm-1": {"q = (1/2, 1/2, 0)": [72, 79, 138, 149, 158, 174, 188, 204, 219, 249, 265, 280, 298, 331, 354, 370, 386, 411, 449, 455, 490, 494, 546, 557, 597, 674, 869, 899, 908, 938, 966, 1004, 1084], "q = (1/2, 1/2, 1/2)": [72, 104, 124, 139, 172, 176, 193, 206, 223, 254, 258, 291, 297, 314, 335, 350, 378, 418, 443, 463, 489, 511, 534, 567, 580, 670, 858, 889, 914, 934, 957, 1036, 1054], "q = (1, 0, 0) ≡ (0, 1, 0)": [73, 106, 150, 162, 170, 180, 196, 212, 240, 251, 255, 297, 303, 348, 352, 367, 384, 426, 427, 457, 480, 483, 521, 544, 569, 707, 868, 872, 933, 940, 960, 1046, 1047], "q = (1, 0, 1/2) ≡ (0, 1, 1/2)": [92, 98, 104, 137, 141, 157, 184, 213, 213, 228, 254, 300, 317, 321, 336, 337, 374, 401, 427, 475, 476, 504, 536, 573, 574, 694, 865, 885, 932, 944, 944, 1008, 1046], "q = (0, 0, 1/2)": [99, 122, 130, 161, 164, 168, 194, 223, 231, 263, 275, 293, 298, 327, 342, 357, 379, 427, 429, 449, 488, 493, 519, 540, 598, 676, 887, 891, 899, 926, 947, 1034, 1091]}, "dispersion_cm-1": {"(ζ, 0, 0)": {"ζ = 0": [0, 0, 0, 95, 152, 152, 185, 203, 215, 235, 279, 302, 302, 342, 365, 372, 377, 410, 430, 488, 501, 506, 530, 545, 638, 673, 868, 886, 912, 938, 972, 976, 1101], "ζ = 1/2*": [88, 105, 130, 138, 165, 171, 195, 199, 213, 232, 243, 283, 319, 339, 360, 372, 382, 414, 446, 469, 488, 494, 522, 565, 594, 684, 874, 883, 913, 944, 961, 1003, 1085], "ζ = 1": [73, 106, 150, 162, 170, 180, 196, 212, 240, 251, 255, 297, 303, 348, 352, 367, 384, 426, 427, 457, 480, 483, 521, 544, 569, 707, 868, 872, 933, 940, 960, 1046, 1047]}, "(0, ζ, 0)": {"ζ = 0": [0, 0, 0, 83, 152, 153, 186, 202, 209, 252, 260, 287, 304, 363, 364, 373, 404, 419, 431, 454, 493, 501, 538, 564, 574, 679, 860, 910, 920, 935, 972, 1038, 1042], "ζ = 1/2*": [62, 73, 115, 117, 163, 178, 200, 200, 226, 248, 257, 291, 291, 352, 358, 380, 400, 407, 430, 457, 489, 495, 530, 560, 566, 694, 863, 892, 928, 937, 967, 1043, 1043], "ζ = 1": [73, 106, 150, 162, 170, 180, 196, 212, 240, 251, 255, 297, 303, 348, 352, 367, 384, 426, 427, 457, 480, 483, 521, 544, 569, 707, 868, 872, 933, 940, 960, 1046, 1047]}, "(0, 0, ζ)": {"ζ = 0": [0, 0, 0, 91, 152, 153, 185, 202, 211, 235, 261, 302, 342, 363, 365, 372, 403, 404, 430, 455, 488, 502, 530, 545, 574, 673, 872, 886, 910, 938, 972, 1031, 1084], "ζ = 1/4*": [75, 90, 108, 132, 138, 164, 187, 203, 233, 246, 254, 301, 335, 342, 360, 366, 392, 402, 435, 452, 488, 505, 524, 536, 588, 675, 879, 887, 906, 933, 958, 1034, 1088], "ζ = 1/2": [99, 122, 130, 161, 164, 168, 194, 223, 231, 263, 275, 293, 298, 327, 342, 357, 379, 427, 429, 449, 488, 493, 519, 540, 598, 676, 887, 891, 899, 926, 947, 1034, 1091]}}, "density_of_states": {"bin_width_cm-1": 100, "percent_of_modes": [5, 17, 15, 15, 13, 11, 3, 0, 6, 9, 6, 0]}, "mean_frequency_cm-1": 461, "mean_frequency_by_element_cm-1": {"Ca": 216, "Zr": 234, "Si": 589, "O": 493}, "debye_temperature_of_the_mean_frequency_K": 885, "widest_gap_cm-1": 149, "branch_groups": [{"branches": 25, "range_cm-1": [0, 644], "kinetic_energy_percent": {"O": 62, "Si": 14, "Ca": 12, "Zr": 12}}, {"branches": 1, "range_cm-1": [661, 707], "kinetic_energy_percent": {"Si": 52, "O": 47}}, {"branches": 7, "range_cm-1": [856, 1103], "kinetic_energy_percent": {"O": 71, "Si": 29}}], "zero_point_energy_meV_per_atom": 85.8, "vibrational_free_energy_meV_per_atom": {"50 K": 86, "100 K": 85, "200 K": 78, "298 K": 64, "600 K": -9, "1000 K": -158}, "vibrational_entropy_J_per_K_mol_atoms": {"50 K": 0.8, "100 K": 3.5, "200 K": 10.1, "298 K": 16.0, "600 K": 29.7, "1000 K": 41.4}, "isochoric_heat_capacity_J_per_K_mol_atoms": {"50 K": 2.0, "100 K": 6.3, "200 K": 12.8, "298 K": 16.8, "600 K": 22.0, "1000 K": 23.7}, "isochoric_specific_heat_at_298_K_J_per_g_K": 0.617, "mean_on_site_force_constant_N_per_m": {"Ca": 143, "Zr": 388, "Si": 721, "O": 308}, "rms_displacement_along_one_axis_at_298_K_Å": {"Ca": 0.099, "Zr": 0.06, "Si": 0.063, "O": 0.087}, "rms_displacement_along_one_axis_at_0_K_Å": {"Ca": 0.052, "Zr": 0.033, "Si": 0.04, "O": 0.057}, "rms_displacement_by_axis_at_298_K_Å": {"Ca": {"a": 0.097, "b": 0.072, "c": 0.13}, "Zr": {"a": 0.06, "b": 0.059, "c": 0.061}, "Si": {"a": 0.061, "b": 0.067, "c": 0.062}, "O": {"a": 0.086, "b": 0.086, "c": 0.089}}}, "structure": {"cell": {"a": 6.855, "b": 8.675, "c": 4.69, "beta": 101.52}, "sites": [["Ca", "2a", 0, 0, 0], ["Zr", "2a", 0, 0.6084, 0], ["Si", "4c", 0.2132, 0.2858, 0.4186], ["O", "2b", 0, 0.2338, 0.5], ["O", "4c", 0.1247, 0.7929, 0.2802], ["O", "4c", 0.1909, 0.4469, 0.2366], ["O", "4c", 0.235, 0.6464, 0.7872]], "relaxed_in": "r²SCAN", "starting_structure": "a measured one from the Crystallography Open Database"}, "ground_state": {"method": "r²SCAN", "program": "dft", "energy_above_hull_meV_per_atom": 9, "magnetic_order": "none"}, "notes_on_the_results": {"notes": ["For the interpolation, each force constant, apart from the dipoles' part, which is summed by Ewald's method, is shared among its pair's periodic images, with weights that fall as the seventh power of their distance, and the shares are then adjusted to meet Born and Huang's conditions of rotational invariance and zero stress. That leaves the modes at the superlattice's own wavevectors as they were calculated.", "The zone's boundary is listed only where a wave doubles the cell. The softest mode there has 38% of its kinetic energy on Zr, 38% on O and 14% on Si.", "The dispersion's lines are in the reciprocal axes of the conventional cell, and run from Γ up to the wave that doubles the primitive cell. A point with * is interpolated, which is least sure for the lowest branches, and can make a real mode imaginary, or an imaginary one real. At ζ = 0 the longitudinal modes have their shift for that direction. On a superlattice under 10 Å across, a low mode with * can be off by half or more, as one was in our test of HfVGe."]}, "run_times": {"this_property": ["r²SCAN single point, 155 runs: from 10 s (11 atoms, 96 k-points) to 49 s (22 atoms, 48 k-points) on 4 vCPUs, summing to 53 min.", "r²SCAN DFPT permittivity and Born charges with their ground state (11 atoms, 75 k-points, further k-points of its own for the field's response): 7 s on 16 vCPUs (AMD EPYC).", "phonopy, phonon spectrum and thermal properties from given force constants (11 atoms): 8 s on 4 vCPUs (Intel Xeon).", "phonopy, phonon spectrum and thermal properties from given force constants (11 atoms): 23 s on 1 vCPU (Intel Xeon).", "phonopy, phonon density of states from given force constants (11 atoms): 9 s on 1 vCPU (Intel Xeon).", "phonopy, phonon dispersion from given force constants (11 atoms): 1 s on 1 vCPU (Intel Xeon).", "Together these used 3.6 vCPU-hours."]}}